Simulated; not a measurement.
{"material": "amorphous Hf₉₁Sc₉ oxynitride with 44% N", "family": "amorphous high-κ oxides", "design": {"base": "Hf", "second": "Sc", "second_percent": 9, "third": null, "third_percent": 0, "fourth": null, "fourth_percent": 0, "nitrogen": 44}, "nominal_atomic_percent": {"Hf": 34.97, "N": 27.09, "O": 34.48, "Sc": 3.46}, "method": "The learned potential PET-MAD-S 1.6 cooled 6 melts of about 102 atoms (starting temperature 4500 K) at 98 to 300 K/ps, with its pressure corrected to DFT's, to 45% of their starting temperature, and then to 300 K in a few ps. r²SCAN+rVV10 then relaxed each glass's atoms and volume at 0 K. Springs kept the hot anions from pairing. So fast a quench leaves more disorder than a real glass has, and the composition may really crystallise or unmix. VASP then calculated the cells in r²SCAN+rVV10 at one k-point, without spin. A cell counts as relaxed if no force is over 0.15 eV/Å. A learned potential proposes how the ions follow a strain or a field, and directions in which it slides are pinned. That can leave one cell's modulus a fifth too high. The moduli are Voigt's averages, an upper bound. Neighbours are counted within 1.32 times the cation's usual distance to its three nearest anions, and their means are over the cations. The mean bond length averages each kind of bond's median. The formation energy is from the elements' crystals and molecules, whose runs had their own cutoff and k-meshes, with no correction. The electrons' responses are plain r²SCAN's. The spectrum is of independent electrons on a finer mesh, with the empty bands raised by HSE06's shift. Tauc's line is fitted where α is 30,000 to 200,000 per cm, and no gap is given where it ends well below the cells' lowest transitions. The index is at 633 nm, from ε∞ in a finite field, with that spectrum's dispersion.", "check_against_measurements": {"summary": "Against measurements on dense films and bulk glasses of oxides and oxynitrides, this method's mean error, and its root-mean-square error in a change, were: density 1% low and 5% (45 cases); Young's modulus 18% low and 21% (29 cases); index 1% high and 3% (34 cases); dielectric constant κ 3% low and 37% (76 cases); Tauc gap 13% low and 23% (31 cases, and 1 with no value). Over amorphous materials of all sorts, they were 1% high and 2% for 50 bond lengths, and 1% high and 13% for 53 coordination numbers. No formation energy or thermal conductivity was compared.", "properties": {"density": {"bar": "met", "least_change_taken_as_resolved": "12%"}, "Young's modulus": {"bar": "missed, with an error in a change of 21% (23% among films), against a bar of 11% and 64% for predicting no change", "least_change_taken_as_resolved": "26%"}, "refractive index": {"bar": "missed, with an error in a change of 4.1% among films, against a bar of 3.5% and 19% for predicting no change", "least_change_taken_as_resolved": "7%"}, "dielectric constant κ": {"bar": "missed, with an error in a change of 37% (45% among films), against a bar of 15% and 90% for predicting no change", "least_change_taken_as_resolved": "57%"}, "Tauc gap": {"bar": "missed, with an error in a change of 23%, against a bar of 9% and 39% for predicting no change", "least_change_taken_as_resolved": "26%"}, "mean bond length": {"bar": "missed, with an error in a change of 2.7% among films, against a bar of 2% and 22% for predicting no change", "least_change_taken_as_resolved": "4%"}, "mean coordination number": {"bar": "missed, with an error in a change of 13% (15% among films), against a bar of 10% and 69% for predicting no change", "least_change_taken_as_resolved": "17%"}}}, "density_g_per_cm3": {"mean": 9.693, "standard_error": 0.067, "cells": 6}, "youngs_modulus_gpa": {"mean": 163.577, "standard_error": 6.646, "cells": 6}, "refractive_index": {"mean": 2.445, "standard_error": 0.009, "cells": 4}, "static_dielectric_constant": {"mean": 24.363, "standard_error": 0.729, "cells": 4}, "tauc_gap_ev": {"mean": 3.38, "standard_error": 0.087, "cells": 4}, "mean_coordination": {"mean": 5.906, "standard_error": 0.037, "cells": 6}, "mean_bond_length_angstrom": {"mean": 2.133, "standard_error": 0.004, "cells": 6}, "formation_energy_ev_per_atom": {"mean": -2.828, "standard_error": 0.008, "cells": 6}, "reuss_lower_bound_on_youngs_modulus_gpa": 136.898, "neighbours": {"Hf": {"N": {"number": 2.887, "median_distance_angstrom": 2.139}, "O": {"number": 3.019, "median_distance_angstrom": 2.124}}, "N": {"Hf": {"number": 3.727, "median_distance_angstrom": 2.139}, "Sc": {"number": 0.2, "median_distance_angstrom": 2.141}}, "O": {"Hf": {"number": 3.062, "median_distance_angstrom": 2.124}, "Sc": {"number": 0.433, "median_distance_angstrom": 2.15}}, "Sc": {"N": {"number": 1.571, "median_distance_angstrom": 2.141}, "O": {"number": 4.333, "median_distance_angstrom": 2.15}}}, "spectrum": {"note": "Near and below the gap it includes the defect states that so fast a quench leaves.", "photon_energy_ev": [2.4, 2.9, 3.4, 3.9, 4.4, 4.9, 5.4, 5.9, 6.4], "epsilon_2": [0.0, 0.001, 0.04, 0.591, 1.939, 3.241, 4.744, 5.512, 6.04]}, "notes_on_the_results": {"remarks": ["2 of the 6 melts showed Bragg peaks at first, and ended amorphous only when cooled again, faster.", "HSE06's highest filled and lowest empty levels at Γ, which may be a defect's, lie 2.97, 3.06, 3.51, 3.46 eV apart in the cells. It puts the six levels on each side of the gap 0.80 eV further apart, on average, than r²SCAN does.", "Tauc's line is fitted to the cells' mean r²SCAN spectrum of independent electrons, raised by that much, where α is 30,000 to 200,000 cm⁻¹. α first reaches 10,000 cm⁻¹ at 3.60 eV and 100,000 cm⁻¹ at 4.30 eV.", "The cells' own indices are 2.418, 2.446, 2.460, 2.454, and those cells' mean density is 9.630 g/cm³."]}, "run_times": ["melt and quench on the learned potential PET-MAD-S 1.6 (with VASP's single points, to correct its pressure), 6 runs (99 to 104 atoms): 7,464 to 16,432 s each on 4 vCPUs (AMD EPYC).", "r²SCAN+rVV10 relaxation in VASP, 6 runs (99 to 104 atoms): 815 to 1,812 s each on 16 vCPUs (AMD EPYC, Intel Xeon).", "r²SCAN response to a field in VASP, 4 runs (99 to 104 atoms): 2,470 to 3,361 s each on 16 vCPUs (AMD EPYC).", "r²SCAN+rVV10 force constants in VASP, 4 runs (99 to 104 atoms): 799 to 1,242 s each on 16 vCPUs (AMD EPYC).", "r²SCAN+rVV10 elastic constants in VASP, 6 runs (99 to 104 atoms): 1,157 to 3,549 s each on 16 vCPUs (AMD EPYC, Intel Xeon).", "HSE06 levels in VASP, 4 runs (99 to 104 atoms): 337 to 541 s each on 16 vCPUs (AMD EPYC).", "r²SCAN optical spectrum in VASP, 4 runs (99 to 104 atoms): 755 to 1,254 s each on 16 vCPUs (AMD EPYC, Intel Xeon)."]}